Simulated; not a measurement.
{"formula": "Tl3PmSe3", "space_group": "P2_1/m", "property": "relaxed structure and formation energy", "method": {"name": "r²SCAN+rVV10", "program": "our DFT code"}, "notes": ["A learned potential took the relaxation's first steps, and DFT finished it. No distortion of lower symmetry was looked for, except any that an order of spins or orbitals brings, so the crystal may be unstable against one.", "The values with spin–orbit coupling rest on a further run, with no atom moved. All the others leave it out. In our tests on six compounds, our DFT code and VASP differed by 0.01 eV per atom on average in the coupling's effect on the formation energy.", "The hull is built from a list of measured and predicted phases of these elements, in the same method. Most of those were relaxed by a learned potential and then loosely by DFT, which in a few left the potential's cell as it was.", "The density takes Pm's mass number as 145.", "A label such as Tl1 counts that element's sites, in the structure's order.", "Our list of phases has no other structure of this formula, so none was compared.", "Pm is calculated as trivalent, with its 4f electrons held in the core, so their moment and levels are left out. Its PAW file is pslibrary's, regenerated with an added f projector that was set by agreement with VASP.", "Holding 4f in the core leaves false steps in formation energy from one lanthanide to the next. The energy above the hull mostly cancels these steps. A frozen 4f shell overstates the lanthanides' contraction. In our r²SCAN tests against measured cells, insulators' volumes were typically 2% too large with Pr or Nd and 1 to 2% too small with Dy to Tm, against 0.5% too large with Y, La or Lu.", "Promethium has no stable isotope, so this crystal is radioactive.", "Without spin–orbit coupling, a narrow gap in r²SCAN+rVV10 of a compound of Sb, Te, Hg or Tl can be too wide as well as too narrow.", "With spin–orbit coupling a gap in r²SCAN+rVV10 is usually too narrow, so it needn't be nearer the real one than the gap without.", "Its values with spin–orbit coupling are our DFT code's without it, plus the changes that VASP finds in r²SCAN, since our DFT code can't add it with our PAW files that hold 4f electrons in the core."], "values": {"formation_energy_eV_per_atom": -1.079, "energy_above_hull_meV_per_atom": 12, "band_gap_eV": 1.17, "gap_is_direct": false, "least_direct_gap_eV": 1.68, "density_g_per_cm3": 7.26, "volume_Å3_per_atom": 32.5, "magnetic_order_without_4f_moments": "none", "formation_energy_with_spin_orbit_eV_per_atom": -1.037, "band_gap_with_spin_orbit_eV": 1.06, "least_direct_gap_with_spin_orbit_eV": 1.55, "dimensions_of_bonding": 3, "is_polar": false, "nearest_neighbours_Å": {"Pm–Se": 2.9, "Tl–Se": 3.01}, "neighbours": {"Tl1": "5 Se (1 at 3.04, 2 at 3.24 and 2 at 3.27 Å)", "Tl2": "3 Se (2 at 3.01 and 1 at 3.03 Å) [TlSe₃ trigonal pyramid]", "Tl3": "4 Se (2 at 3.02, 1 at 3.18 and 1 at 3.36 Å) [TlSe₄, all to one side, with angles of 80, 84, 90 and 156°]", "Pm": "6 Se at 2.90 to 2.95 Å [PmSe₆ octahedron, angles 87 to 94°]", "Se1": "2 Pm at 2.92 Å and 4 Tl (1 at 3.03, 1 at 3.04 and 2 at 3.27 Å)", "Se2": "1 Pm at 2.90 Å and 5 Tl (2 at 3.01, 2 at 3.02 and 1 at 3.36 Å)", "Se3": "3 Pm (1 at 2.94 and 2 at 2.95 Å) and 3 Tl (1 at 3.18 and 2 at 3.24 Å)"}, "shortest_distances_of_other_pairs_Å": {"Tl–Tl": 3.85}, "lowest_mixture_of_other_formulas": [{"formula": "TlPmSe2", "space_group": "R-3m", "share_of_atoms": 0.571, "formation_energy_eV_per_atom": -1.593, "structure_is_by_analogy": true}, {"formula": "Tl2Se", "space_group": "P3", "share_of_atoms": 0.429, "formation_energy_eV_per_atom": -0.424, "structure_is_by_analogy": true}], "energy_above_that_mixture_meV_per_atom": 12}, "structure": {"cell": {"a": 8.855, "b": 4.263, "c": 12.198, "beta": 98.84}, "sites": [["Tl", "2e", 0.0979, 0.25, 0.3493], ["Tl", "2e", 0.1883, 0.25, 0.8521], ["Tl", "2e", 0.674, 0.25, 0.8887], ["Pm", "2e", 0.6083, 0.25, 0.3824], ["Se", "2e", 0.1638, 0.25, 0.6014], ["Se", "2e", 0.5703, 0.25, 0.142], ["Se", "2e", 0.6233, 0.25, 0.625]], "relaxed_in": "r²SCAN+rVV10", "before_relaxation": {"source": "a calculated one from the Alexandria database", "space_group": "P2_1/m", "cell": {"a": 9.125, "b": 4.317, "c": 12.54, "beta": 92.34}, "sites": [["Tl", "2e", 0.1195, 0.25, 0.3692], ["Tl", "2e", 0.1638, 0.25, 0.8568], ["Tl", "2e", 0.6367, 0.25, 0.8741], ["Pm", "2e", 0.6165, 0.25, 0.3801], ["Se", "2e", 0.1613, 0.25, 0.6137], ["Se", "2e", 0.6003, 0.25, 0.1453], ["Se", "2e", 0.6068, 0.25, 0.6164]]}}, "notes_on_the_results": {"notes": ["Through its 5 Se, Tl1 shares edges with 4 Tl and 4 Pm, and corners with 5 Tl (Tl–Se–Tl 76 to 173°) and 4 Pm. Through its 3 Se, Tl2 shares edges with 1 Tl and 2 Pm, and corners with 9 Tl (Tl–Se–Tl 74 to 174°). Through its 4 Se, Tl3 shares edges with 3 Tl and 2 Pm, and corners with 8 Tl (Tl–Se–Tl 74 to 174°) and 2 Pm. Through its 6 Se, Pm shares edges with 8 Tl and 4 Pm, and corners with 6 Tl.", "The formation energy is relative to hcp Tl, double hcp Pm and trigonal Se.", "No moments survive from a start with parallel spins.", "The band gap is indirect, from the zone-boundary point k = (0.5, 0, −0.5) to a point near k = (0, 0.46, 0). The least direct gap lies at a point near k = (0.03, 0, 0.03). Here k is in the reciprocal axes of the conventional cell.", "In VASP's r²SCAN, the gap with spin–orbit coupling is 1.11 eV, against 1.22 eV without it. Its band edges weren't searched for again with spin–orbit coupling, so its gap with that may be too wide."], "on_the_method": {"known_error": "On compounds with a large volume per atom in our tests, it missed measured formation enthalpies by 0.06 eV per atom and volumes by 1.7% on average. Its competing phases and elements may have used any of our builds. Put on one zero, their energies agreed within 0.13 meV per atom in nine of ten, but about one magnetic run in fifty ended in another state."}}, "run_times": {"relaxation_and_ground_state": ["The learned potential PET-OMat, first guess at the structure, which DFT may not use (14 atoms): 14 s on 4 vCPUs (AMD EPYC).", "Our DFT code, r²SCAN+rVV10 single point (14 atoms, 24 k-points, spin-polarised): 29 s on 4 vCPUs (Intel Xeon).", "Our DFT code, r²SCAN+rVV10 relaxation, 3 runs (14 atoms): from 8 s (24 k-points, 2 steps) to 36 s (24 k-points, 8 steps) on 16 vCPUs (Intel Xeon), summing to 57 s.", "Our DFT code, r²SCAN+rVV10 single point with band energies, 3 runs (14 atoms, 24 k-points): from 12 s (bands at 35 k-points) to 22 s (bands at 72 k-points) on 16 vCPUs (Intel Xeon), summing to 51 s.", "Our DFT code, r²SCAN+rVV10 single point with band energies, 2 runs (14 atoms, 24 k-points, bands at 11 k-points): 24 to 30 s each on 4 vCPUs (Intel Xeon)."]}}